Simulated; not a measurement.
{"formula": "SrCaIr2N2", "space_group": "P-4m2", "property": "orbital make-up of the electronic states", "method": {"name": "r²SCAN, with Löwdin's projections of the states", "program": "our DFT code", "known_error": "In our tests on 61 crystals, our DFT code and VASP agreed within 0.05 eV on a centre and 1 point on a share nine times in ten, but another choice of orbitals often changes a share by 10 to 60% of itself, and typically moves a centre by 0.1 eV, or by 0.3 for an early metal's d and 0.7 for a metal's p."}, "notes": ["Our DFT code projects the states on free atoms' orbitals, made orthogonal by Löwdin's method, and our own script averages over energy, so counts and shares are approximate.", "A shell's centre is the mean energy of the middle 80% of its filled states, over all its element's atoms, and its marks are the means around their 10% and 90% points. Its count includes its share of the bonds, so a formally empty shell has one too.", "What a shell has below the lowest energy that is counted, as in the 2s bands of N, O and F, is left out, so its count can be short.", "Energies are from the Fermi level, and states are counted down to −12 eV. A shell may have gaps between its marks, so its centre is a mean and needn't be a level. Weight in a distant band can pull a mark far out, and the centre too.", "Densities of states are of both spins, and are converged to about 5%, except beside narrow peaks and in dips. Those at the Fermi level are averaged over about 0.1 eV, so beside a steep edge they take in its tail.", "The rest of the states lies in shells that aren't named, such as most elements' outer s, or in no orbital, as between the atoms. Most metals' empty p shells aren't projected on, so their neighbours' counts and shares take in part of that weight.", "The empty d shells of Sr and Ca are projected on for the shares, and not for the counts.", "The d shells of Sr and Ca are wide enough to take in part of the neighbours' states, so their weight at the Fermi level can be too high.", "These states are calculated without spin–orbit coupling, which would split Ir 5d."], "values": {"filled_shells": {"Ir 5d": {"electrons_per_atom": 7.7, "centre_eV": -2.58, "lower_mark_eV": -5.9, "upper_mark_eV": -0.9}, "N 2p": {"electrons_per_atom": 4.3, "centre_eV": -5.01, "lower_mark_eV": -7.4, "upper_mark_eV": -2.2}}, "states_at_the_fermi_level_per_eV_per_atom": 0.26, "mean_states_per_eV_per_atom_in_ranges_from_the_fermi_level": {"−1.5 to 0 eV": 0.53, "−0.3 to 0 eV": 0.28, "0 to 0.3 eV": 0.26, "0 to 1.5 eV": 0.25}, "shares_at_the_fermi_level_percent": {"Ir 5d": 55, "N 2p": 24, "Sr 4d": 7, "Ca 3d": 7, "the rest": 8}, "states_at_the_fermi_level_per_eV_per_atom_of_its_element": {"Sr 4d": 0.11, "Ca 3d": 0.1, "Ir 5d": 0.42, "N 2p": 0.19}}, "structure": {"cell": {"a": 3.732, "c": 7.56}, "sites": [["Sr", "1a", 0, 0, 0], ["Ca", "1d", 0, 0, 0.5], ["Ir", "2f", 0.5, 0.5, 0.2693], ["N", "2g", 0, 0.5, 0.2675]], "relaxed_in": "r²SCAN", "starting_structure": "a calculated one from the Open Quantum Materials Database"}, "ground_state": {"method": "r²SCAN", "program": "our DFT code", "energy_above_hull_meV_per_atom": 0, "magnetic_order": "none"}, "notes_on_the_results": {"notes": ["Within 1.5 eV of the Fermi level the density of states, per eV and atom and averaged over about 0.1 eV, is highest (1.06) at the lower end of that range. Within 1.5 eV of the Fermi level it is lowest (0.20) at +1.30 eV."]}, "run_times": {"this_property": ["Our DFT code, r²SCAN single point with density of states, 2 runs (6 atoms, 500 k-points, 2,916-point k-mesh for the density of states): 51 to 54 s each on 4 vCPUs (AMD EPYC).", "Of these, the runs added for the analysis of the shells (methods run: r²SCAN) used 3.4 vCPU-minutes.", "Of these, the runs added for the analysis of the Fermi level (methods run: r²SCAN) used 3.6 vCPU-minutes.", "A calculation may also rest on runs that weren't added for it."]}}